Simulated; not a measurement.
{"formula": "Fe2PdPt", "space_group": "Cmmm", "property": "magnetic ground state among collinear orders", "method": {"name": "r²SCAN", "program": "dft", "known_error": "On metals of V to Ni other than oxides and halides in our tests, it told rightly whether a magnet has a net moment or is an antiferromagnet in 82 of 96, made strong magnets' net moments 14% too large on average, and gave moments to 13 of 22 that have no magnetic order. Its competing phases and elements may have used any of our builds. Put on one zero, their energies agreed within 0.13 meV per atom in nine of ten, but about one magnetic run in fifty ended in another state."}, "notes": ["The moments are spins alone, and a site's is that within a sphere whose radius is about 0.4 of its atom's shortest bond.", "The values with spin–orbit coupling rest on a further run, with no atom moved and the spins started along c. All the others leave it out.", "Moments that are too large can reverse the polarisation's sign, as they do in iron.", "In our tests r²SCAN made most magnetic metals' net moments too large, a few by over half. A weak moment can be several times too large, and even a large one may not be real."], "caution": "Some of these results are doubtful; see the notes after them.", "structure": {"cell": {"a": 5.457, "b": 7.42, "c": 2.727}, "sites": [["Fe", "4e", 0.25, 0.25, 0], ["Pd", "2c", 0.5, 0, 0.5], ["Pt", "2d", 0, 0, 0.5]], "relaxed_in": "r²SCAN", "starting_structure": "a calculated one from the Alexandria database"}, "values": {"magnetic_order": "ferromagnetic", "kind_of_order_is_decided_in_this_method": true, "net_moment_μB_per_formula_unit": 7.09, "magnetisation_T": 1.5, "site_moments_μB": {"Fe": 3.28, "Pd": 0.38, "Pt": 0.42}, "spin_polarisation_at_fermi_level_percent": -61, "with_spin_orbit": {"sizes_of_spin_moments_μB": {"Fe": 3.28, "Pd": 0.38, "Pt": 0.42}, "net_spin_moment_μB_per_formula_unit": 7.08}, "without_it_on_the_same_k_points": {"sizes_of_spin_moments_μB": {"Fe": 3.28, "Pd": 0.38, "Pt": 0.42}, "net_spin_moment_μB_per_formula_unit": 7.1}, "list_of_orders": [{"order": "parallel spins", "energy_meV_per_magnetic_atom": 0}, {"order": "spins opposed in none of the Fe–Fe pairs at 2.73 Å and all at 3.71 Å", "energy_meV_per_magnetic_atom": 63}, {"order": "spins opposed in 1/4 of the Fe–Fe pairs at 2.73 Å and none at 3.71 Å", "energy_meV_per_magnetic_atom": 83}, {"order": "spins opposed in half of the Fe–Fe pairs at 2.73 Å and none at 3.71 Å", "energy_meV_per_magnetic_atom": 90}, {"order": "spins opposed in all of the Fe–Fe pairs at 2.73 Å and all at 3.71 Å", "energy_meV_per_magnetic_atom": 124}]}, "ground_state": {"method": "r²SCAN", "program": "dft", "energy_above_hull_meV_per_atom": 0}, "notes_on_the_results": {"notes": ["By their coarse meshes of k-points, the list's energies can be several meV off.", "The polarisation is averaged over about 0.1 eV, and is negative since it favours the minority spin.", "This is the lowest state found from 12 collinear starts. The list's distances and energies, per Fe, are from rougher runs with fewer k-points, on the structure relaxed from parallel spins. With the two compared states relaxed and with the full k-points, the best other state lies 59 meV per Fe higher. The list leaves out further states, from +97 up."]}}